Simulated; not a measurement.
{"formula": "C16H16CdN6O8", "space_group": "P-1", "property": "refractive index and optical absorption", "method": {"name": "r²SCAN+rVV10 by independent particles, moved to HSE06's gap, without excitons, local fields, phonons or spin–orbit coupling", "program": "dft", "known_error": "In our tests on 54 crystals with direct gaps over 1.2 eV, it missed the refractive index measured below the gap by 3% on average, while Abbe numbers were about a quarter too high, and absorption near the edge was often only half the measured."}, "notes": ["Local fields would lower the index and the absorption most for light polarised perpendicular to its layers. In our tests on four layered semiconductors, that index less the one within the layers was 0.2 to 0.6 too high, so a large birefringence may be half the real one, and a small one many times too small or of the wrong sign.", "Coordinates of k are in the reciprocal axes of the conventional cell.", "The remaining notes are on the crystal's structure and ground state.", "The gap in r²SCAN+rVV10 is typically 20 to 30% too narrow, by our tests."], "values": {"refractive_index_at_long_wavelengths": 1.76, "electronic_permittivity": 3.12, "refractive_index_at_589_nm": 1.8, "refractive_index_at_589_nm_by_polarisation": {"at 8° from a": 1.64, "at 23° from c": 1.86, "at 37° from b": 1.9}, "birefringence_at_long_wavelengths": 0.236, "birefringence_at_589_nm": 0.26, "abbe_number": 28, "onset_of_direct_absorption_at_1_per_μm_eV": 4.33, "onset_above_band_gap_eV": 0.04, "onset_of_direct_absorption_at_10_per_μm_eV": 5.13, "direct_absorption_at_589_nm_per_μm": 0, "efficiency_of_an_ideal_solar_cell_0.5_μm_thick_by_direct_absorption_percent": 0.0}, "structure": {"cell": {"a": 7.107, "b": 7.577, "c": 8.949, "alpha": 80.71, "beta": 80.33, "gamma": 64.88}, "sites": [["Cd", "1a", 0, 0, 0], ["C", "2i", 0.0873, 0.6775, 0.7682], ["C", "2i", 0.1607, 0.4947, 0.7148], ["C", "2i", 0.2473, 0.5431, 0.9877], ["C", "2i", 0.281, 0.3303, 0.8052], ["C", "2i", 0.3243, 0.3564, 0.9441], ["C", "2i", 0.3537, 0.1215, 0.7753], ["C", "2i", 0.4598, 0.8347, 0.4795], ["C", "2i", 0.4625, 0.1524, 0.3756], ["O", "2i", 0.0204, 0.1733, 0.6005], ["O", "2i", 0.1983, 0.8523, 0.2036], ["O", "2i", 0.2729, 0.5787, 0.349], ["O", "2i", 0.3076, 0.0112, 0.8806], ["N", "2i", 0.1282, 0.7018, 0.9023], ["N", "2i", 0.1487, 0.7508, 0.3195], ["N", "2i", 0.4712, 0.0529, 0.648], ["H", "2i", 0.0069, 0.1903, 0.2983], ["H", "2i", 0.1215, 0.4843, 0.6057], ["H", "2i", 0.2818, 0.5677, 0.0938], ["H", "2i", 0.2889, 0.8986, 0.4939], ["H", "2i", 0.2918, 0.2234, 0.3859], ["H", "2i", 0.4195, 0.2319, 0.0163], ["H", "2i", 0.4742, 0.7762, 0.7218], ["H", "2i", 0.483, 0.3173, 0.5425]], "relaxed_in": "r²SCAN+rVV10", "starting_structure": "a measured one from the Crystallography Open Database"}, "ground_state": {"method": "r²SCAN+rVV10", "program": "dft", "energy_above_hull_meV_per_atom": 371, "magnetic_order": "none"}, "notes_on_the_results": {"notes": ["Every transition is moved up by 1.05 eV, which makes the least direct gap 4.31 eV, as in HSE06. The band gap in HSE06 is 4.29 eV, and without phonons nothing is absorbed between the two.", "The transition across r²SCAN+rVV10's least direct gap, at a point near k = (0, 0.17, 0.08), is forbidden or nearly so: its Kane energy 2|p|²/m is under 0.01 eV. The first transition at that point whose mean Kane energy is 1 eV or more lies 1.24 eV higher.", "Some polarisation reaches 1 per μm at 4.31 eV, and at 4.50 eV all of them do, a spread of 0.19 eV. The first polarisation lies at 30° from c and the last at 22° from b, 81° apart.", "Up to 11 eV, the mean ε₂, smoothed, has peaks of 0.71 at 4.6 eV, 2.2 at 5.5 eV, 6.5 at 6.6 eV and 2.3 at 7.4 eV.", "The mean indices, the absorption, its onsets and the efficiency are from n and k averaged over the three principal polarisations, whose permittivities are the eigenvalues of the complex tensor. The electronic permittivity is the mean of those eigenvalues in the static limit, and so needn't be the mean index squared.", "The onsets share the error of HSE06's gap. In our tests on crystals other than halides to which it gave 4 to 6 eV, HSE06 missed 14 measured band gaps by 0.4 eV on average, nearly always too narrow, and 28 edges of absorption by as much, either way."]}, "run_times": {"this_property": ["HSE06 single point with band energies (47 atoms, 18 k-points, bands at 7 k-points): 38 s on 16 vCPUs (AMD EPYC).", "r²SCAN+rVV10 single point with independent-particle optics, 2 runs (47 atoms, 48 k-points): 35 s (1 k-point for the optics, 65 empty bands) and 5.0 min (108 empty bands) on 16 vCPUs (AMD EPYC).", "Together these used 99 vCPU-minutes."]}}